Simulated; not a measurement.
{"formula": "CoPtTeO6", "space_group": "P4_2nm", "property": "Bader charges", "method": {"name": "r²SCAN+U (U = 2.3 eV on Co), with Bader's analysis of the density", "program": "our DFT code", "known_error": "In our tests on over 100 crystals, our DFT code's and VASP's mean charges of an element differed by 0.01 e in the median, and by about 0.3 e at most, in perchlorates, where our DFT code's match a calculation with all the electrons."}, "notes": ["A Bader charge is not an oxidation state: in a salt it's usually smaller, and in an alloy it also counts how the atoms share the space.", "Our own script averages the atoms' charges, and gives any maximum of the density on a bond between two like atoms of a non-metal or metalloid to those atoms.", "The values leave out spin–orbit coupling.", "The remaining notes are on the crystal's structure and ground state.", "In our tests on oxides, the gap in r²SCAN with a U missed measured ones by 0.5 eV on average, and was about as often too wide as too narrow.", "r²SCAN+U can choose the wrong magnetic order, or give one to a crystal that really has none."], "structure": {"cell": {"a": 4.597, "c": 9.331}, "sites": [["Co", "2a", 0, 0, 0], ["Pt", "2a", 0, 0, 0.3338], ["Te", "2a", 0, 0, 0.669], ["O", "4c", 0.1897, 0.1897, 0.5045], ["O", "4c", 0.1923, 0.1923, 0.8286], ["O", "4c", 0.1995, 0.1995, 0.1682]], "relaxed_in": "r²SCAN+U (U = 2.3 eV on Co)", "starting_structure": "a calculated one from the Alexandria database"}, "values": {"mean_charges_e": {"Co": 1.5, "Pt": 1.72, "Te": 3.33, "O": -1.09}, "mean_basin_volumes_Å3": {"Co": 8.5, "Pt": 12.5, "Te": 9.1, "O": 11.4}}, "ground_state": {"method": "r²SCAN+U", "program": "our DFT code", "energy_above_hull_meV_per_atom": 0, "magnetic_order": "antiferromagnetic"}, "run_times": {"this_property": ["Our DFT code, r²SCAN+U single point with Bader charges (36 atoms, 96 k-points, spin-polarised): 90 s on 16 vCPUs (AMD EPYC)."]}}